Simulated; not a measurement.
{"formula": "LaNi12B6", "space_group": "Cmc2_1", "property": "sound speeds, the Debye temperature, and rough estimates of the thermal conductivity", "method": {"name": "Christoffel's equation for sound, starting from the crystal as relaxed in vdW-DF2", "program": "VASP 6.6.1", "in_general": "The elastic constants, from strained cells in the ground state's own method, give the speeds and the Debye temperature. Cahill's model gives the conductivity of a glass, and Slack's formula a rough one for the crystal, with no scattering calculated and the anharmonicity guessed from Poisson's ratio. In our test on 51 measured crystals, with r²SCAN's elastic constants, Slack's was typically off by a factor of 2.6, either way. The ground state's own program gives the stresses. Our own scripts fit the elastic constants to them, and apply the published formulas."}, "structure": {"cell": {"a": 9.823, "b": 7.593, "c": 11.37}, "sites": [["La", "4a", 0, 0.167, -0.0014], ["Ni", "4a", 0, 0.2274, 0.3976], ["Ni", "4a", 0, 0.4264, 0.5859], ["Ni", "8b", 0.1337, 0.0172, 0.238], ["Ni", "8b", 0.1336, 0.3264, 0.7652], ["Ni", "8b", 0.1326, 0.3447, 0.225], ["Ni", "8b", 0.1812, 0.1887, 0.5609], ["Ni", "8b", 0.1892, 0.4673, 0.4327], ["B", "4a", 0, 0.1626, 0.673], ["B", "4a", 0, 0.4873, 0.3338], ["B", "8b", 0.2034, 0.1877, 0.3773], ["B", "8b", 0.2101, 0.4685, 0.6114]], "relaxed_in": "vdW-DF2", "starting_structure": "a measured one from the Crystallography Open Database"}, "values": {"longitudinal_sound_speed_of_a_polycrystal_in_km/s": null, "shear_sound_speed_of_a_polycrystal_in_km/s": null, "Debye_mean_of_the_sound_speeds_in_km/s": null, "highest_sound_speed_in_any_direction_in_km/s": null, "lowest_sound_speed_in_any_direction_in_km/s": null, "acoustic_impedance_of_a_polycrystal_in_MRayl": null, "Debye_temperature_from_the_elastic_constants_in_K": null, "least_lattice_thermal_conductivity_at_300_K_by_Cahill's_model_in_W/(m_K)": null, "lattice_thermal_conductivity_at_300_K_by_Slack's_formula_in_W/(m_K)": null}, "notes_on_the_results": {"notes": ["Sound, from the elastic constants by VASP's vdW-DF2: not settled, since a strained cell's calculation failed."]}, "run_times": {"this_calculation": ["The learned potential PET-OMat, finite-difference Hessian to precondition DFT's relaxation, 4 runs (38 atoms): 28 to 30 s each on 4 vCPUs (AMD EPYC), summing to 1.9 min.", "VASP, vdW-DF2 relaxation in a fixed cell for the elastic constants (38 atoms, 500 k-points, 5 steps): 6.6 h on 32 vCPUs (AMD EPYC).", "VASP, vdW-DF2 relaxation in a fixed cell for the elastic constants, unfinished (38 atoms, 500 k-points): 10 h on 32 vCPUs (AMD EPYC).", "Together these used 544 vCPU-hours."]}}